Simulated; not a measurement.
{"formula": "InSn4Se5", "space_group": "Immm", "property": "relaxed structure and formation energy", "method": {"name": "r²SCAN+rVV10", "program": "dft"}, "notes": ["A learned potential took the relaxation's first steps, and DFT finished it. No distortion of lower symmetry was looked for, except any that an order of spins or orbitals brings, so the crystal may be unstable against one.", "The values with spin–orbit coupling rest on a further run, with no atom moved. All the others leave it out.", "The hull is built from a list of measured and predicted phases of these elements, in the same method. Most of those were relaxed by a learned potential and then loosely by DFT, which in a few left the potential's cell as it was.", "The states at the Fermi level are averaged over about 0.1 eV.", "A label such as Sn1 counts that element's sites, in the structure's order.", "The formation energy is relative to fcc In, grey Sn and trigonal Se.", "Our list of phases has no other structure of this formula, so none was compared."], "structure": {"cell": {"a": 4.237, "b": 5.945, "c": 20.992}, "sites": [["In", "2a", 0, 0, 0], ["Sn", "4i", 0, 0, 0.1985], ["Sn", "4i", 0, 0, 0.3999], ["Se", "2d", 0.5, 0, 0.5], ["Se", "4j", 0.5, 0, 0.0983], ["Se", "4j", 0.5, 0, 0.2988]], "relaxed_in": "r²SCAN+rVV10", "before_relaxation": {"source": "a calculated one from the Alexandria database", "space_group": "Immm", "cell": {"a": 4.281, "b": 6.007, "c": 21.329}, "sites": [["In", "2a", 0, 0, 0], ["Sn", "4i", 0, 0, 0.1985], ["Sn", "4i", 0, 0, 0.3995], ["Se", "2d", 0.5, 0, 0.5], ["Se", "4j", 0.5, 0, 0.0998], ["Se", "4j", 0.5, 0, 0.2995]]}}, "values": {"formation_energy_eV_per_atom": -0.449, "energy_above_hull_meV_per_atom": 64, "cohesive_energy_eV_per_atom": 3.45, "band_gap_eV": 0.0, "states_at_fermi_level_per_eV_per_atom": 0.17, "unenhanced_sommerfeld_coefficient_mJ_per_K2_per_mol_of_atoms": 0.4, "density_g_per_cm3": 6.18, "volume_Å3_per_atom": 26.44, "magnetic_order": "none", "formation_energy_with_spin_orbit_eV_per_atom": -0.44, "band_gap_with_spin_orbit_eV": 0.0, "states_at_fermi_level_with_spin_orbit_per_eV_per_atom": 0.18, "dimensions_of_bonding": 3, "is_polar": false, "nearest_neighbours_Å": {"In–Se": 2.96, "Sn–Se": 2.97}, "neighbours": {"In": "6 Se (4 at 2.96 and 2 at 2.97 Å) [InSe₆ octahedron]", "Sn1": "6 Se (2 at 2.97 and 4 at 2.99 Å) [SnSe₆ octahedron]", "Sn2": "6 Se (2 at 2.97, 2 at 2.98 and 2 at 3.00 Å) [SnSe₆ octahedron]", "Se1": "2 In at 2.97 Å and 4 Sn at 2.98 Å", "Se2": "2 In at 2.96 Å and 4 Sn (2 at 2.97 and 2 at 2.99 Å)", "Se3": "6 Sn (2 at 2.97, 2 at 2.99 and 2 at 3.00 Å)"}, "lowest_mixture_of_other_formulas": [{"formula": "SnSe", "space_group": "Pnma", "share_of_atoms": 0.8, "formation_energy_eV_per_atom": -0.478, "structure_is_from": "the Materials Project"}, {"formula": "InSe", "space_group": "R3m", "share_of_atoms": 0.2, "formation_energy_eV_per_atom": -0.654, "structure_is_from": "the Materials Project"}], "energy_above_that_mixture_meV_per_atom": 64}, "notes_on_the_results": {"notes": ["Through its 6 Se, In shares edges with 2 In and 10 Sn, and corners with 2 In (In–Se–In 180°) and 4 Sn. Through its 6 Se, Sn1 shares edges with 1 In and 11 Sn, and corners with 2 In and 4 Sn (Sn–Se–Sn 178 to 180°). Through its 6 Se, Sn2 shares edges with 4 In and 8 Sn, and corners with 6 Sn (Sn–Se–Sn 179 to 180°).", "The relaxed crystal is itself among the listed phases, one from Alexandria.", "No lower state came from starting with parallel or opposed spins."], "on_the_method": {"known_error": "On compounds with a large volume per atom in our tests, it missed measured formation enthalpies by 0.06 eV per atom and volumes by 1.7% on average. Its competing phases and elements may have used any of our builds. Put on one zero, their energies agreed within 0.13 meV per atom in nine of ten, but about one magnetic run in fifty ended in another state."}}, "run_times": {"relaxation_and_ground_state": ["The learned potential PET-MAD, first guess at the structure, which DFT may not use (10 atoms): 12 s on 4 vCPUs (AMD EPYC).", "r²SCAN+rVV10 single point, 2 runs (10 atoms): 10 s (120 k-points, light settings) and 14 s (36 k-points, spin-polarised) on 4 vCPUs (AMD EPYC).", "r²SCAN+rVV10 single point, 7 runs: from 8 s (10 atoms, 120 k-points, spin-polarised, light settings) to 17 s (20 atoms, 60 k-points, spin-polarised, light settings) on 16 vCPUs (AMD EPYC), summing to 77 s.", "r²SCAN+rVV10 relaxation, 2 runs (10 atoms): 12 s (200 k-points, 4 steps) and 20 s (336 k-points, 5 steps) on 16 vCPUs (AMD EPYC).", "r²SCAN+rVV10 single point with band energies (10 atoms, 160 k-points, bands at 185 k-points): 17 s on 16 vCPUs (AMD EPYC).", "r²SCAN+rVV10 single point with density of states (10 atoms, 100 k-points, 800-point k-mesh for the density of states): 17 s on 16 vCPUs (AMD EPYC).", "r²SCAN+rVV10+SOC single point with density of states (10 atoms, 100 k-points, 800-point k-mesh for the density of states): 38 s on 16 vCPUs (AMD EPYC).", "Together these used 51 vCPU-minutes."]}}